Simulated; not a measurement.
{"formula": "SrCu2O2", "space_group": "I4_1/amd", "property": "point defect", "of": {"defect": "interstitial H"}, "method": {"name": "r²SCAN supercell at one k-point, searched from several starting structures in PBEsol, corrected for its size, and set against HSE06's band edges", "program": "VASP 6.6.1, with our DFT code for the band edges and the permittivity, and pydefect 0.10.1 for the correction", "known_error": "Hydrogen's levels were 0.07 eV from measured ones on average in eight semiconductors, though in wide gaps it came out deep where a shallow state is also seen; formation energies were 0.5 eV off for Schottky and Frenkel pairs, nearly all in halides, and a like calculation of neutral oxygen vacancies was 0.8 eV off."}, "notes": ["Charges from +1 to −1 were calculated, in a supercell of 50 atoms whose images lie 9.8 Å apart. There, at one mean-value k-point, away from Γ, VASP relaxed eleven defect structures with PBEsol, and then, with r²SCAN, the best at each charge that the defect held. A relaxation stops, often at its first step in the second functional, once it is predicted to gain under 4 meV more in the first or 8 meV in the second, and that gain is counted. One that runs out of steps may have up to 50 meV left. The size correction (after Kumagai and Oba) uses a static permittivity of 8.8 to 15.9 by axis.", "H₂ and O₂ are taken as no richer than at 1000 K and 1 bar, and all else is at 0 K. Steam and hydrogen's other gaseous compounds are counted only as solids at 0 K, so in a crystal that hydrogen reduces easily the true formation energy is higher.", "Only its likeliest places were calculated, so a lower one may have been missed. Only the nearest neighbours are listed, so longer bonds may be left out. HSE06 often makes so wide a gap too narrow, by a few tenths of an eV or, in the widest, by over 2 eV, so levels may lie further from one edge or both than is given, and one just inside the true gap may be missed. The edges' error also passes into the formation energies of charged states, and of those with a shallow or localised carrier.", "The remaining notes are on the crystal's structure and ground state.", "r²SCAN binds monovalent Cu in oxides too weakly against divalent Cu and the metal, by about 0.1 eV for each Cu atom in our test against measurement. So it makes Cu₂O unstable against CuO and Cu, though the real one is stable.", "r²SCAN puts Cu's and Ag's filled d levels too high, so such a compound's gap is typically 0.8 to 1.5 eV too narrow, and can close."], "caution": "Some of these results are doubtful; see the notes after them.", "values": {"host_band_gap_eV": 3.19, "stable_charges": [1, 0, -1], "transition_levels": [{"charges": "+1/0", "above_valence_band_eV": 1.83, "below_conduction_band_eV": 1.36}, {"charges": "0/-1", "above_valence_band_eV": 2.15, "below_conduction_band_eV": 1.04}], "formation_energy_with_fermi_level_at_valence_band_top_eV": {"+1": 0.46, "0": 2.28, "-1": 4.43}, "formation_energy_with_fermi_level_in_mid_gap_eV": 2.05, "growth_for_these_energies": {"favours_the_defect": "most", "chemical_potentials_from_elements_at_0_K_eV": {"H": -1.05}, "in_equilibrium_with": ["the phases into which the crystal would decompose, in its place", "elemental Cu", "solid Sr(OH)₂ from the Materials Project"]}, "unpaired_electrons": {"+1": 0, "0": 1, "-1": 0}, "capture_of_a_carrier": {"charge_before": 0, "captures": "hole", "zero_phonon_line_eV": 1.83, "relaxation_energy_eV": 0.93, "mean_phonon_energy_meV": null, "huang_rhys_factor": null, "classical_barrier_to_nonradiative_capture_eV": null, "emission_peak_if_radiative_eV": 0.89, "emission_width_at_300_K_eV": 0.56}}, "structure": {"origin_choice": 2, "cell": {"a": 5.459, "c": 9.795}, "sites": [["Sr", "4a", 0, 0.75, 0.125], ["Cu", "8d", 0, 0, 0.5], ["O", "8e", 0, 0.25, 0.1251]], "relaxed_in": "r²SCAN", "starting_structure": "a calculated one from the Materials Project"}, "ground_state": {"method": "r²SCAN", "program": "our DFT code", "energy_above_hull_meV_per_atom": 29, "magnetic_order": "none"}, "notes_on_the_results": {"notes": ["Aligned by the mean electrostatic potential, HSE06's valence-band top lies 0.92 eV below r²SCAN's, and its conduction-band bottom 0.12 eV above r²SCAN's, whose gap is 2.15 eV with the supercell's settings. Unless it is said below, a deep level stays put while those edges move, so its depth changes by that edge's shift.", "At a charge of +1, it has 1 O at 0.99 Å, and one Cu atom has moved 1.1 Å away from it. At a charge of 0, with one unpaired electron and 54% of the atoms' spin on two Cu, it has 2 Cu at 1.65 Å. At a charge of −1, it has 1 Cu at 1.60 Å and 2 Sr at 2.20 Å.", "These energies put the crystal 29 meV per atom above its competing phases of other formulas, which is within the functional's error, so it is taken as level with them, which narrows the chemical potentials' range or fixes them. From H₂ gas at 1000 K and 1 bar, whatever else that would form, H⁺ costs 0.12 eV with the Fermi level at the valence-band top.", "At a charge of 0 the defect can capture a hole from the valence-band top, which frees 1.83 eV. The atoms then rearrange, by 10.6 amu^½ Å in mass-weighted distance, and give 0.93 eV to phonons, so the emission peaks at 0.89 eV. Of that relaxation, 0.17 eV is the correction for the cell's size, mostly for the ions' polarisation beyond it. The motion and its forces are only those within the cell. An atom moves by 1.5 Å or more, so that distance is too long if a like site lies nearer. By the forces that set off that motion, the phonons' mean energy is 36 meV, and so the Huang–Rhys factor is 26. That makes the band 0.43 eV wide at half its height in the cold, and 0.56 eV at 300 K. The two states' parabolas cross 0.21 eV up, which is the classical barrier to capture without light. Any error in HSE06's gap passes into these energies. One pair of parabolas doesn't describe so long a move, so the phonons' energy, the Huang–Rhys factor and the barrier can't be trusted. In our tests in GaN, this method's emission peaks were 0.15 to 0.9 eV too low."]}, "run_times": {"this_property": ["Our DFT code, r²SCAN single point (10 atoms, 75 k-points): 5 s on 4 vCPUs (Intel Xeon Platinum 8488C).", "Our DFT code, HSE06 single point (10 atoms, 75 k-points): 12 s on 16 vCPUs (AMD EPYC).", "Our DFT code, r²SCAN single point with band energies (10 atoms, 147 k-points, bands at 4 k-points): 7 s on 4 vCPUs (AMD EPYC).", "Our DFT code, r²SCAN DFPT Γ-point phonons, permittivity and Born charges with their ground state (10 atoms, 5×5×5 k-mesh, further k-points of its own for the field's response): 24 s on 16 vCPUs (AMD EPYC).", "pydefect, finite-size charge corrections, 13 runs: 2 to 5 s each on 4 vCPUs, summing to 35 s.", "Its runs, timed or not, include those on the perfect crystal, and any on an element, but not those behind its hull of competing phases."]}}